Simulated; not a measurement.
{"formula": "La2O3", "space_group": "Ia-3", "property": "a dopant's or impurity's charge states, levels and formation energy", "of": {"defect": "K on La's site", "site": ["La", "8a", 0, 0, 0]}, "series": ["Guests on La's site in La2O3 (Ia-3)", "K on La's site in different crystals"], "results": {"r²SCAN": {"method": {"name": "r²SCAN supercell at one k-point, searched from several starting structures in PBEsol, corrected for its size, and set against HSE06's band edges, with the energies of the states that are stable or nearly so from a larger supercell of 160 atoms", "program": "VASP 6.6.1 for the supercells and the alignment of the band edges, and our DFT code for the host's permittivities, gap in HSE06 and competing phases, with our own scripts for the search, the relaxations and the size correction", "known_error": "As it's run here, against 16 measured levels of s and p elements on a site (12 in Si or Ge), this method was 0.09 eV off on average, or 7% of the gap (34% at worst), where guessing mid-gap is 31% off. That passed our mark. It gave no value for 2 more. The tests of the method as it's run here weren't blind: the calculation, and our rules for which values count, were refined after results on those cases had been seen, though nothing was fitted to them. Localised holes have come out as much as 0.8 eV too deep, which for Zn in Ga₂O₃ was 108% of the measured depth. Formation energies were checked only for 8 interstitial 3d metals in Si, and were 0.43 eV (16%) from measured ones on average, and mostly too low.", "formation_energies": "They are VASP's, all lowered by 0.05 eV, which is our DFT code's difference from it on single points at a charge of −2, each with its own elements. That is because VASP's PAW files here are lighter."}, "values": {"host_band_gap_in_HSE06_eV": 4.92, "stable_charges": [0, -1, -2], "further_charges_may_be_stable": true, "transition_levels": [{"charges": "0/-1", "rests_on": "the carrier's orbital in the distorted cell without it, which avoids self-interaction", "above_valence_band_eV": 0.99, "below_conduction_band_eV": 3.93}, {"charges": "-1/-2", "rests_on": "the carrier's orbital in the distorted cell without it, which avoids self-interaction", "above_valence_band_eV": 1.07, "below_conduction_band_eV": 3.86, "kind": "hole localised at the defect"}], "formation_energy_with_fermi_level_at_valence_band_top_eV": {"0": 2.98, "-1": 3.97, "-2": 5.04}, "formation_energy_with_fermi_level_in_mid_gap_eV": 0.11, "growth_for_these_energies": {"favours_the_defect": "most", "chemical_potentials_from_elements_at_0_K_eV": {"K": -1.71, "La": -7.53}, "in_equilibrium_with": ["O₂ gas at 1000 K and 1 bar", "solid KLaO₂ from the Materials Project"]}, "unpaired_electrons": {"0": 0, "-1": 1, "-2": 0}, "capture_of_a_carrier": {"charge_before": -1, "captures": "electron", "zero_phonon_line_eV": 3.86, "relaxation_energy_eV": 1.04, "mean_phonon_energy_meV": 42, "huang_rhys_factor": 24.9, "classical_barrier_to_nonradiative_capture_eV": 1.92, "emission_peak_if_radiative_eV": 2.82, "emission_width_at_300_K_eV": 0.6}}, "bader_charges": {"method": "Bader's partition of r²SCAN's density in our DFT code, on VASP's structures and spins, in units of e. They are usually much smaller than formal charges.", "by_the_cell's_charge": {"+1": {"guest": 0.81, "atom_that_it_replaces": 2.11, "nearest_neighbours": [{"element": "O", "count": 6, "mean_charge": -1.07, "in_the_perfect_crystal": -1.4}]}, "0": {"guest": 0.82, "atom_that_it_replaces": 2.11, "nearest_neighbours": [{"element": "O", "count": 5, "mean_charge": -1.38, "in_the_perfect_crystal": -1.4}]}, "−2": {"guest": 0.81, "atom_that_it_replaces": 2.11, "nearest_neighbours": [{"element": "O", "count": 6, "mean_charge": -1.39, "in_the_perfect_crystal": -1.4}]}}}, "second_code": {"method": "Our DFT code repeated the stable states in r²SCAN as single points on VASP's structures and spins, with its own PAW files and its own energies of the elements. It then searched each for a lower electronic state, with the spin free and the atoms held. The structures, the band edges, any change in a larger supercell and any hydrogen-like estimate are taken from the first calculation, so those aren't checked. For a localised carrier only the closed shell at its structure was repeated, since its energy is taken from that.", "levels_above_valence_band": {"(0/−1)": {"VASP_eV": 0.99, "dft_eV": 1.03, "difference_as_percent_of_the_gap": 0.8}, "(−1/−2)": {"VASP_eV": 1.07, "dft_eV": 1.05, "difference_as_percent_of_the_gap": -0.3}}, "formation_energy_from_the_elements_in_mid_gap": {"VASP_eV": 5.98, "dft_eV": 5.93, "difference_as_percent": -0.8}, "search_by_charge": {"+1": "It found no state more than 0.05 eV lower.", "0": "It found no state more than 0.05 eV lower.", "−2": "It found no state more than 0.05 eV lower."}}}, "HSE06": {"method": {"name": "HSE06 supercell at one k-point, with the atoms relaxed from where r²SCAN left them after a search in PBEsol, and also from where the other hybrid did, and corrected for its size, with r²SCAN's changes of energy in a larger supercell of 160 atoms", "program": "Our DFT code, after the semilocal runs in VASP 6.6.1, with our own scripts for the search, the relaxations and the size correction", "known_error": "As it's run here, against 18 measured levels of s and p elements on a site (13 in Si or Ge), this method was 0.08 eV off on average, or 9% of the gap (36% at worst), and mostly too high, where guessing mid-gap is 32% off. That passed our mark. The tests of the method as it's run here weren't blind: the calculation, and our rules for which values count, were refined after results on those cases had been seen, though nothing was fitted to them. It usually binds a localised hole less deeply than the study in r²SCAN does."}, "values": {"host_band_gap_eV": 4.94, "stable_charges": null, "transition_levels": [{"charges": "+2/+1", "above_valence_band_eV": null, "below_conduction_band_eV": null}, {"charges": "+1/0", "above_valence_band_eV": null, "below_conduction_band_eV": null}, {"charges": "0/-2", "above_valence_band_eV": 1.18, "below_conduction_band_eV": 3.76}]}}, "DD-RSH-CAM": {"method": {"name": "DD-RSH-CAM supercell at one k-point, with the atoms relaxed from where r²SCAN left them after a search in PBEsol, and also from where the other hybrid did, and corrected for its size, with r²SCAN's changes of energy in a larger supercell of 160 atoms", "program": "Our DFT code, after the semilocal runs in VASP 6.6.1, with our own scripts for the search, the relaxations and the size correction", "known_error": "As it's run here, against 16 measured levels of s and p elements on a site (13 in Si or Ge), this method was 0.10 eV off on average, or 10% of the gap (42% at worst), and mostly too high, where guessing mid-gap is 31% off. That passed our mark. It gave no value for 2 more. The tests of the method as it's run here weren't blind: the calculation, and our rules for which values count, were refined after results on those cases had been seen, though nothing was fitted to them. Localised holes have come out over 1 eV too deep, which for Li in MgO is over 150% of the measured depth."}, "values": {"host_band_gap_eV": 6.22, "stable_charges": null, "transition_levels": [{"charges": "+2/+1", "above_valence_band_eV": null, "below_conduction_band_eV": null}, {"charges": "+1/0", "above_valence_band_eV": null, "below_conduction_band_eV": null}, {"charges": "0/-2", "above_valence_band_eV": 2.08, "below_conduction_band_eV": 4.14}]}}}, "agreement": "This defect has no settled list of stable charges in HSE06 or DD-RSH-CAM, so the functionals aren't compared on those, or on whether it has donor or acceptor levels. The one level that can be compared is (0/−2): HSE06 and DD-RSH-CAM put it 24% and 33% of the way up their gaps, and differ by 9% of the gap. Levels that aren't settled in HSE06 and DD-RSH-CAM are left out of this comparison, and may differ more. These results aren't independent: the hybrids start from r²SCAN's structures and spins, or from each other's, and try no other charge, and r²SCAN takes HSE06's band edges.", "formation_energy_from_the_elements_in_mid_gap": {"about": "The guest comes from its element at 0 K, and any atom that it replaces returns to its own, so no compound limits their chemical potentials. The Fermi level is in the middle of HSE06's gap, and each method has its own lowest charge there. The elements have r²SCAN's structures and magnetic orders in each method, but for weak moments and moves worth under 0.05 eV, and any change that r²SCAN found in a larger supercell is added in each. Unless it's noted otherwise, the r²SCAN and rev-vdW-DF2 values are VASP's, shifted by our DFT code's difference from it on single points in r²SCAN. The HSE06 value comes from the same code and supercells as its levels, with no dispersion forces. The rev-vdW-DF2 value comes from single points in VASP on r²SCAN's structures and spins, at each charge within 0.5 eV of the lowest in r²SCAN. HSE06's and rev-vdW-DF2's formation energies haven't been checked against measurements. HSE06's value rests on elemental La, and a hybrid is poorly suited to a metal with partly filled d bands.", "r²SCAN": {"program": "VASP, shifted towards our DFT code", "charge": -2, "energy_eV": 5.93}, "HSE06": {"program": "our DFT code", "charge": -2, "energy_eV": 6.03, "by_charge_with_fermi_level_at_valence_band_top_eV": {"0": 8.62, "−2": 10.98}}, "rev-vdW-DF2": {"program": "VASP, shifted towards our DFT code", "charge": -2, "energy_eV": 5.38}, "agreement": {"on_the_sign": "they agree", "spread_eV": 0.65, "spread_as_percent_of_the_mean_size": 11}}, "explaining_quantities": {"about": "These are for the first supercell, and the charges that came out stable, except those whose energy is only an estimate. Each functional relaxes from the last one's structure, and stops once it's predicted to gain under 8 meV more (16 in r²SCAN, after its first step), so distances may be a few hundredths of an Å off its own minimum, or still the last one's. One k-point can split bonds that should be equal, by as much as 6% for a soft centre in a narrow gap, and so a splitting of that size doesn't show a real distortion. A guest's move off its site may be false too. Orbitals are Kohn–Sham ones at the supercell's one k-point, which misses the band edges, and count from that functional's own valence-band top with no correction for the cell's charge, so they aren't transition levels. The nearest atoms needn't all be bonded.", "host_band_edges_on_r²SCAN's_structure_with_the_mean_potentials_aligned": {"r²SCAN": {"valence_band_top_eV": 0.0, "conduction_band_bottom_eV": 3.9}, "HSE06": {"valence_band_top_eV": -0.68, "conduction_band_bottom_eV": 4.25}}, "host_static_permittivity_in_r²SCAN_principal_values": [17.3, 17.3, 17.3], "r²SCAN": {"moments_and_shares": "within VASP's atomic spheres", "nearest_atoms_of_the_replaced_atom_Å": {"O": [2.45, 2.45, 2.45, 2.45, 2.45, 2.45]}, "by_charge": {"+1": {"is_settled": false, "nearest_atoms_Å": {"O": [2.48, 2.51, 2.53, 2.54, 2.7, 2.73]}, "guest_off_its_site_Å": 0.46, "largest_move_of_a_host_atom_Å": 0.98, "the_cell's_moment_μB": 1, "moment_on_the_guest_μB": 0.0, "highest_filled_orbital": {"eV": 0.0, "percent_on_the_guest": 0}, "lowest_empty_orbital": {"eV": 0.35, "percent_on_the_guest": 0}}, "0": {"nearest_atoms_Å": {"O": [2.64, 2.68, 2.7, 2.71, 2.72, 3.46]}, "guest_off_its_site_Å": 0.08, "largest_move_of_a_host_atom_Å": 2.03, "the_cell's_moment_μB": 0, "highest_filled_orbital": {"eV": 0.03, "percent_on_the_guest": 0}, "lowest_empty_orbital": {"eV": 3.46, "percent_on_the_guest": 3}}, "-1": {"nearest_atoms_Å": {"O": [2.67, 2.68, 2.71, 2.71, 2.71, 2.72]}, "guest_off_its_site_Å": 0.06, "largest_move_of_a_host_atom_Å": 0.28, "percent_of_the_trapped_carrier_on_the_guest": 2}, "-2": {"nearest_atoms_Å": {"O": [2.72, 2.72, 2.72, 2.72, 2.72, 2.72]}, "guest_off_its_site_Å": 0.01, "largest_move_of_a_host_atom_Å": 0.28, "the_cell's_moment_μB": 0, "highest_filled_orbital": {"eV": 0.08, "percent_on_the_guest": 0}, "lowest_empty_orbital": {"eV": 4.23, "percent_on_the_guest": 1}}}}, "HSE06": {"moments_and_shares": "Hirshfeld's and Voronoi's, in our DFT code", "nearest_atoms_of_the_replaced_atom_Å": {"O": [2.45, 2.45, 2.45, 2.45, 2.45, 2.45]}, "by_charge": {"+2": {"is_settled": false, "nearest_atoms_Å": {"O": [2.48, 2.49, 2.5, 2.54, 2.73, 2.75]}, "guest_off_its_site_Å": 0.49, "largest_move_of_a_host_atom_Å": 1.02, "the_cell's_moment_μB": 2, "moment_on_the_guest_μB": 0.02, "highest_filled_orbital": {"eV": -0.03, "percent_on_the_guest": 0}, "lowest_empty_orbital": {"eV": 1.53, "percent_on_the_guest": 2}}, "+1": {"is_settled": false, "nearest_atoms_Å": {"O": [2.48, 2.5, 2.52, 2.52, 2.73, 2.76]}, "guest_off_its_site_Å": 0.46, "largest_move_of_a_host_atom_Å": 1.04, "the_cell's_moment_μB": 1, "moment_on_the_guest_μB": 0.0, "highest_filled_orbital": {"eV": 0.0, "percent_on_the_guest": 0}, "lowest_empty_orbital": {"eV": 1.93, "percent_on_the_guest": 0}}, "0": {"is_settled": false, "nearest_atoms_Å": {"O": [2.71, 2.72, 2.73, 2.74, 2.75, 2.99]}, "guest_off_its_site_Å": 0.07, "largest_move_of_a_host_atom_Å": 1.38, "the_cell's_moment_μB": 0, "highest_filled_orbital": {"eV": 0.04, "percent_on_the_guest": 0}, "lowest_empty_orbital": {"eV": 4.96, "percent_on_the_guest": 2}}, "-2": {"is_settled": false, "nearest_atoms_Å": {"O": [2.73, 2.73, 2.73, 2.73, 2.73, 2.73]}, "guest_off_its_site_Å": 0.0, "largest_move_of_a_host_atom_Å": 0.29, "the_cell's_moment_μB": 0, "highest_filled_orbital": {"eV": 0.05, "percent_on_the_guest": 0}, "lowest_empty_orbital": {"eV": 5.3, "percent_on_the_guest": 1}}}}, "DD-RSH-CAM": {"moments_and_shares": "Hirshfeld's and Voronoi's, in our DFT code", "nearest_atoms_of_the_replaced_atom_Å": {"O": [2.45, 2.45, 2.45, 2.45, 2.45, 2.45]}, "by_charge": {"+2": {"is_settled": false, "nearest_atoms_Å": {"O": [2.47, 2.5, 2.5, 2.53, 2.63, 2.78]}, "guest_off_its_site_Å": 0.54, "largest_move_of_a_host_atom_Å": 1.0, "the_cell's_moment_μB": 2, "moment_on_the_guest_μB": 0.01, "highest_filled_orbital": {"eV": -0.04, "percent_on_the_guest": 0}, "lowest_empty_orbital": {"eV": 3.88, "percent_on_the_guest": 1}}, "+1": {"is_settled": false, "nearest_atoms_Å": {"O": [2.45, 2.5, 2.51, 2.52, 2.75, 2.78]}, "guest_off_its_site_Å": 0.46, "largest_move_of_a_host_atom_Å": 1.1, "the_cell's_moment_μB": 1, "moment_on_the_guest_μB": 0.0, "highest_filled_orbital": {"eV": 0.0, "percent_on_the_guest": 0}, "lowest_empty_orbital": {"eV": 4.07, "percent_on_the_guest": 1}}, "0": {"is_settled": false, "nearest_atoms_Å": {"O": [2.7, 2.72, 2.74, 2.75, 2.77, 3.03]}, "guest_off_its_site_Å": 0.07, "largest_move_of_a_host_atom_Å": 1.43, "the_cell's_moment_μB": 0, "highest_filled_orbital": {"eV": 0.03, "percent_on_the_guest": 0}, "lowest_empty_orbital": {"eV": 6.35, "percent_on_the_guest": 3}}, "-2": {"is_settled": false, "nearest_atoms_Å": {"O": [2.74, 2.74, 2.74, 2.74, 2.74, 2.74]}, "guest_off_its_site_Å": 0.0, "largest_move_of_a_host_atom_Å": 0.3, "the_cell's_moment_μB": 0, "highest_filled_orbital": {"eV": 0.07, "percent_on_the_guest": 0}, "lowest_empty_orbital": {"eV": 6.61, "percent_on_the_guest": 1}}}}}, "structure": {"host": {"relaxed_in": "r²SCAN", "relaxed_by": "our DFT code", "cell": {"a": 11.379}, "sites": [["La", "8a", 0, 0, 0], ["La", "24d", 0.2789, 0, 0.25], ["O", "48e", 0.102, 0.1393, 0.6285]], "starting_structure": "a calculated one from the Materials Project"}, "defect_in_r²SCAN": {"supercell_vectors_Å": [[0.0, 0.0, -11.379], [0.0, 11.379, 0.0], [11.379, 0.0, 0.0]], "the_16_nearest_atoms_from_the_guest_by_charge_Å": {"+1, not settled": [["O", 1.55, -1.88, -0.45], ["O", 1.73, -1.59, 0.87], ["O", -1.14, 1.52, 1.67], ["O", -1.35, 1.1, -1.84], ["O", 2.02, 1.22, -1.3], ["O", -1.41, -1.89, 1.38], ["La", -2.57, 2.21, -0.01], ["La", 0.33, 2.54, -2.52], ["La", -2.23, -0.29, 2.88], ["La", 2.91, -0.25, -2.8], ["La", -2.88, -0.32, -2.83], ["La", 0.26, 2.51, 3.21], ["La", 0.2, -3.22, 2.53], ["La", 3.13, 2.84, 0.02], ["La", -2.56, -3.47, 0.06], ["O", -1.29, 3.98, -1.1]], "0": [["O", 1.29, -1.73, -1.53], ["O", -1.64, 1.38, -1.61], ["O", 1.52, -1.31, 1.81], ["O", 1.73, 1.59, -1.35], ["O", -1.81, -1.49, 1.37], ["O", -0.2, 3.3, 1.01], ["La", 2.77, -2.49, 0.08], ["La", 2.47, -0.01, -2.8], ["La", -0.08, -2.81, 2.54], ["La", -0.05, 2.86, -2.49], ["La", -2.95, 2.65, -0.1], ["La", -2.68, -0.11, 2.95], ["La", -0.04, -2.8, -3.1], ["La", 2.85, 3.13, -0.08], ["La", 3.12, 0.01, 2.87], ["La", -3.21, 0.07, -2.8]], "-1": [["O", 1.34, -1.7, -1.55], ["O", -1.28, 1.78, 1.54], ["O", -1.76, -1.53, 1.37], ["O", -1.61, 1.4, -1.68], ["O", 1.58, -1.28, 1.8], ["O", 1.74, 1.63, -1.3], ["La", 2.83, -2.46, 0.06], ["La", 2.51, 0.03, -2.79], ["La", -0.02, -2.79, 2.55], ["La", 0.02, 2.88, -2.48], ["La", -2.56, -0.02, 2.88], ["La", -2.93, 2.62, -0.09], ["La", 0.02, -2.78, -3.13], ["La", -2.84, -3.12, 0.04], ["La", -3.18, 0.08, -2.84], ["La", 3.17, 0.03, 2.87]], "-2": [["O", -1.34, 1.76, 1.57], ["O", 1.58, -1.34, 1.76], ["O", 1.76, 1.58, -1.34], ["O", -1.58, 1.33, -1.77], ["O", -1.76, -1.58, 1.33], ["O", 1.34, -1.76, -1.58], ["La", -2.52, 0.02, 2.82], ["La", 0.02, 2.82, -2.52], ["La", -2.83, 2.51, -0.03], ["La", -0.03, -2.83, 2.51], ["La", 2.82, -2.52, 0.02], ["La", 2.51, -0.03, -2.83], ["La", -0.03, 2.83, 3.16], ["La", 3.16, -0.03, 2.84], ["La", 2.84, 3.16, -0.03], ["La", -3.17, 0.02, -2.84]]}}}, "notes": {"on all the methods": ["Charges from +4 to −2 were calculated, in a supercell of 80 atoms whose images lie 11.4 Å apart. There, at one mean-value k-point, away from Γ, VASP relaxed 125 defect structures with PBEsol, and then, with r²SCAN, the best at each charge that the defect held. A relaxation stops, often at its first step in the second functional, once it is predicted to gain under 4 meV more in the first or 8 meV in the second (16 after its first step), and that gain is counted. One that runs out of steps may have up to 50 meV left. The size correction (after Kumagai and Oba) uses a static permittivity of 17.3. Of the structures in PBEsol, 40 began from random distortions on the reported site, at charges of +2, +1, 0 and −2, and 24 of these came to no usable end. Where PBEsol left other forms near the best there, the lowest few were relaxed in r²SCAN too. Next, six in PBEsol began from the best structure of a nearby charge. Last, at 0, six in PBEsol began with two of the host's O atoms joined, which led to a lower state at a charge of 0 and −1. That stage, with its finds carried to nearby charges, lowered the first supercell's own state by 0.37 eV at 0 and 0.23 eV at −1. Each of two sites of La had its own search through the charges. The numbers here are for the site La1, on which the defect costs least in PBEsol at a charge of −2.", "Much of the conduction-band bottom lies on La, whose 4f levels r²SCAN misplaces, so the defect's levels are less sure than usual.", "The levels on the other site are only for information, and are from r²SCAN's energies in the first supercell, counted from HSE06's valence-band top. On La2 it costs 0.13 eV more in mid-gap, and has (+1/−1) at 0.96 eV; (−1/−2) at 1.12 eV.", "This K has no valence electron left to give once the defect's charge is −2, so at 0 the further holes are on the host's atoms.", "Only the nearest neighbours are listed, so longer bonds may be left out.", "An element's sites are numbered in the order in which the structure lists them.", "Every value leaves out spin–orbit coupling, which in r²SCAN hardly changes the host's gap.", "The host was relaxed with its symmetry kept. On a coarser k-mesh that both codes took, VASP's gap with the supercell's PAW files differs from our DFT code's in HSE06 by +0.018 eV (+0.4%), and in DD-RSH-CAM by −0.001 eV (+0.0%).", "DD-RSH-CAM's share of exact exchange comes from the electronic permittivity in r²SCAN, and wasn't made self-consistent. Fitted to the screening in the random-phase approximation on r²SCAN's bands, its inverse range is 1.35 Å⁻¹.", "The search can still miss a lower structure. In 91 settled defects of a random sample, twelve further random starting structures at each charge that they held lowered the least energy at some Fermi level by over 0.1 eV in 11, in r²SCAN's first supercell. The median of those falls was 0.4 eV (17% of the gap), and the largest 1.9 eV. Counting unstable charges too, 27 of 424 states fell by over 0.1 eV. This record's values include no such further random structures.", "At a charge of 0 and −1, the search's last stage replaced its earlier state, for a gain of under 0.5 eV. That earlier state could still be the lower in a larger supercell or a hybrid.", "To scale any error here, 0.1 eV is 2% of this crystal's gap in HSE06. The tests and other runs of ours that the methods' notes cite mostly used earlier builds of the programs."], "on r²SCAN": ["Aligned by the mean electrostatic potential, HSE06's valence-band top lies 0.67 eV below r²SCAN's, and its conduction-band bottom 0.35 eV above r²SCAN's, whose gap is 3.90 eV with the supercell's settings. Unless it is said below, a deep level stays put while those edges move, so its depth changes by that edge's shift.", "With r²SCAN, VASP also relaxed the states that are stable or nearly so in a larger supercell, of 160 atoms whose images lie 16.1 Å apart, and corrected them likewise. That changed their energies by +0.08 eV at +1, −0.14 eV at 0, −0.01 eV at −1 with the hole trapped and −0.02 eV at −2. The results include those changes, while the structures and the relaxation that follows a capture are the first cell's. Any other charge takes the change of the nearest one that was repeated without a trapped carrier. Counting from the valence-band top, the first cell alone gave (+1/0) at 0.52 eV; (0/−1) unsettled at 0.86 eV; (−1/−2) at 1.08 eV. Not all of that is settled. A still larger cell might move (+1/0) and (0/−1) by up to as much again, either way. For the charge 0 the larger cell seems to have fallen into a lower form. Relaxed again in r²SCAN from DD-RSH-CAM's structure, the first cell reaches a like one, 0.18 eV below its earlier state. So at that charge r²SCAN's structure, orbitals and any capture are that form's, as are any single points on it, while its energy is still the larger cell's.", "At the level (−1/−2) the hole is localised on a single O (one with 1 K and 3 La neighbours). Its energy is taken from the orbital that it empties, in the distorted cell with that orbital filled, since r²SCAN would spread it out, and moves with the valence-band top from r²SCAN to HSE06.", "At a charge of −2, it has 6 O at 2.72 Å, where La had 6 O at 2.45 Å. At a charge of 0, it has 5 O at 2.64 to 2.72 Å, where La had 6 O at 2.45 Å (of which 1 O is now 3.46 Å away), and one O atom has moved 2.0 Å off its site, and two O have formed a bond of 1.51 Å. At a charge of +1, with one unpaired electron and 84% of the atoms' spin on two O, it has 6 O at 2.48 to 2.73 Å, where La had 6 O at 2.45 Å, and lies 0.5 Å off the site, and 2 O atoms have moved 0.8 to 1.0 Å off their sites, and two O have formed a bond of 1.36 Å. At a charge of −1 the defect has the localised hole. 75% of its orbital is on one O. The O's 3 bonds to La, of 2.32 to 2.44 Å, lengthen by 0.15 Å, and its bond to K, of 2.72 Å, shortens by 0.04 Å.", "At a charge of −1 the defect can capture an electron from the conduction-band bottom, which frees 3.86 eV. The atoms then move, by 3.0 amu^½ Å in mass-weighted distance, and give 1.04 eV to phonons, so the emission peaks at 2.82 eV. Of that relaxation, 0.32 eV is the correction for the cell's size, mostly for the ions' polarisation beyond it. The motion and its forces are only those within the cell. By the forces that set off that motion, the phonons' mean energy is 42 meV, and so the Huang–Rhys factor is 25. That makes the band 0.49 eV wide at half its height in the cold, and 0.60 eV at 300 K. The two states' parabolas cross 1.9 eV up, which is the classical barrier to capture without light. Any error in HSE06's gap passes into these energies. Stiff modes rule the phonons' mean energy, so the Huang–Rhys factor is a lower bound. In our tests of an earlier version of this method in GaN, emission peaks were 0.15 to 0.9 eV too low, or 4 to 26% of its gap.", "At a charge of +1, but for the move of the valence-band top to HSE06's, holes are bound hardly more deeply than in the perfect crystal, if at all, and may lie on the host. So that charge isn't counted. By this method a hole also traps itself in the perfect crystal, by 0.36 eV, so no more than the rest of its depth binds it to the defect. Whether a charge more positive than 0 is stable isn't known, since that turns on an energy that this method can't give.", "These numbers aren't settled, and are only for information. With the Fermi level at the valence-band top, the formation energy came out at 2.68 eV at a charge of +1. Counted from the valence-band top, the runs put the level (+1/0) at 0.30 eV.", "O₂ is taken as no richer than at 1000 K and 1 bar, and all else is at 0 K. With the Fermi level less than 2.41 eV below the conduction-band bottom its energy is below zero, so it would form until it had pushed the Fermi level back.", "The charge −1 is stable by only 0.04 eV, which is within this method's error, so it may not be stable at all. HSE06 often makes so wide a gap too narrow, by a few tenths of an eV or, in the widest, by over 2 eV, so levels may lie further from one edge or both than is given, and one just inside the true gap may be missed. The edges' error also passes into the formation energies of charged states, and of those with a shallow or localised carrier.", "The chemical potentials rest on energies at 0 K in r²SCAN, by our DFT code, of the elements, the host and any competing phases, each relaxed within its symmetry and searched for lower magnetic states in small cells. Those phases were picked from lists of known and predicted crystals by earlier calculations and learned potentials' estimates, so one may have been missed. Unmeasured cells that seem to be only the host with a little of the guest weren't counted.", "Between the charges +1 and 0 this K's Bader charge changes by only 0.01 e, so the carriers that make that difference probably lie mostly on the host's atoms.", "Between the charges 0 and −2 this K's Bader charge changes by only 0.01 e, so the carriers that make that difference probably lie mostly on the host's atoms."], "on HSE06": ["Our DFT code then relaxed the perfect cell and seven of the defect's structures in HSE06, on the same lattice. The perfect cell's atoms moved by up to 0.01 Å, which gained 0.01 eV, and the defect's structures were given the same moves beforehand. The valence-band top and the gap of 4.94 eV are HSE06's by our DFT code for the crystal's own cell, whose atoms were relaxed likewise, but on a k-mesh and with its symmetry kept. That widened the gap by 0.02 eV.", "The study in r²SCAN has these doubts. At a charge of +1, but for the move of the valence-band top to HSE06's, holes are bound hardly more deeply than in the perfect crystal, if at all, and may lie on the host. So that charge isn't counted. By this method a hole also traps itself in the perfect crystal, by 0.36 eV, so no more than the rest of its depth binds it to the defect. Whether a charge more positive than 0 is stable isn't known, since that turns on an energy that this method can't give. The hybrid started only from its structures and what those became in the other hybrid, so a level beside a charge of +1 isn't settled here either.", "At each structure's end our DFT code searched for a lower electronic state, with the net spin free. The atoms were held in that search, so it can miss a state that is lower only once they have moved. For the states that count it found none more than 0.03 eV lower.", "At a charge of +2 the defect was also relaxed from the structure and spin that it has in DD-RSH-CAM, which gave no clearly lower state that it holds tightly.", "With r²SCAN, VASP also relaxed the states that are stable or nearly so in a larger supercell, of 160 atoms whose images lie 16.1 Å apart, and corrected them likewise. That changed their energies by +0.08 eV at +1, −0.14 eV at 0, −0.01 eV at −1 and −0.02 eV at −2. HSE06 wasn't run in that cell, and its energies at those charges are given the same changes. A still larger cell might move a level by up to as much again, either way. Any other charge takes the change of the nearest one that was repeated without a trapped carrier. Where its own hole is spread and not trapped, that state takes the change of the one without it.", "As the Fermi level rises through the gap, the defect's charge seems to go from +2 to +1, then 0, then −2. (+2/+1) isn't settled, and came out 0.34 eV above the valence-band top and 4.61 eV below the conduction-band bottom. (+1/0) isn't settled, and came out 0.37 eV above the valence-band top and 4.57 eV below the conduction-band bottom. (0/−2) lies 1.18 eV above the valence-band top and 3.76 eV below the conduction-band bottom. It takes more than one electron at once (negative U), and there the charge −1 lies 0.40 eV higher.", "Counting from the valence-band top, the study from r²SCAN's energies, in HSE06's gap of 4.92 eV on r²SCAN's structure, has (+1/0) at 0.30 eV; (0/−1) at 0.99 eV; (−1/−2) at 1.07 eV. That study's energy at a charge of −1 isn't plain r²SCAN's, whose self-interaction tends to spread a carrier. The trapped hole's energy is taken from its orbital, as calculated in the same structure without that carrier. Not all of that study's levels are settled.", "At a charge of −2, it has 6 O at 2.73 Å, where La had 6 O at 2.45 Å. At a charge of 0, it has 6 O at 2.71 to 2.99 Å, where La had 6 O at 2.45 Å, and one O atom has moved 1.4 Å off its site, and two O have formed a bond of 1.48 Å. At a charge of +1, with one unpaired electron and 93% of the atoms' spin on two O, it has 6 O at 2.48 to 2.76 Å, where La had 6 O at 2.45 Å, and lies 0.5 Å off the site, and one O atom has moved 1.0 Å off its site, and two O have formed a bond of 1.32 Å. At a charge of +2, with two unpaired electrons and 87% of the atoms' spin on three O, it has 6 O at 2.48 to 2.75 Å, where La had 6 O at 2.45 Å, and lies 0.5 Å off the site, and 2 O atoms have moved 0.8 to 1.0 Å off their sites, and two O have formed a bond of 1.32 Å.", "The defect's own relaxation in HSE06 gained 0.53 eV at +2, 0.10 eV at +1, 0.04 eV at 0, 0.02 eV at −1 and 0.01 eV at −2. With self-interaction taken out, the study in r²SCAN traps a hole 1.07 eV from the valence-band top, at a charge of −1. Methods can differ by half an eV or more on such a carrier, even on one structure.", "The following capture's numbers are only for information, and aren't settled, since one of its two states isn't counted as stable. At a charge of 0 the defect can capture an electron from the conduction-band bottom, which frees 3.37 eV. The atoms then move, by 7.3 amu^½ Å in mass-weighted distance, and give 3.72 eV to phonons, which is more than that, so it gives off no light. Of that relaxation, 0.27 eV is the correction for the cell's size, mostly for the ions' polarisation beyond it. The motion and its forces are only those within the cell. Any error in HSE06's gap passes into these energies. So this capture's relaxation probably includes a step from one well to another, which one pair of parabolas doesn't describe, and no phonon energy, Huang–Rhys factor, barrier or width is given. This capture is at the level (0/−1), 1.58 eV above the valence-band top and 3.37 eV below the conduction-band bottom. That isn't among the levels above, since the state at a charge of −1 misses being stable by 0.40 eV where it comes nearest. In that state, with one unpaired electron and 83% of the atoms' spin on one O, it has 6 O at 2.67 to 2.73 Å, where La had 6 O at 2.45 Å.", "HSE06 often makes so wide a gap too narrow, by a few tenths of an eV or, in the widest, by over 2 eV, so levels may lie further from one edge or both than is given, and one just inside the true gap may be missed.", "The search can miss holes that are trapped on separate anions, and the hybrid was given a further start for them only where its notes say so, on one choice of atoms. So a state with several holes may lie lower than any here, by some tenths of an eV or more, which would move or add levels on the valence band's side."], "on DD-RSH-CAM": ["Our DFT code then relaxed the perfect cell and seven of the defect's structures in DD-RSH-CAM, on the same lattice. The perfect cell's atoms moved by up to 0.01 Å, which gained 0.02 eV, and the defect's structures were given the same moves beforehand. The valence-band top and the gap of 6.22 eV are DD-RSH-CAM's by our DFT code for the crystal's own cell, whose atoms were relaxed likewise, but on a k-mesh and with its symmetry kept. That widened the gap by 0.03 eV. DD-RSH-CAM's share of exact exchange falls from 100% at short range to 25% at long range, which is the inverse of the crystal's electronic permittivity, and is half way between at 0.4 Å.", "The study in r²SCAN has these doubts. At a charge of +1, but for the move of the valence-band top to HSE06's, holes are bound hardly more deeply than in the perfect crystal, if at all, and may lie on the host. So that charge isn't counted. By this method a hole also traps itself in the perfect crystal, by 0.36 eV, so no more than the rest of its depth binds it to the defect. Whether a charge more positive than 0 is stable isn't known, since that turns on an energy that this method can't give. The hybrid started only from its structures and what those became in the other hybrid, so a level beside a charge of +1 isn't settled here either.", "At each structure's end our DFT code searched for a lower electronic state, with the net spin free. The atoms were held in that search, so it can miss a state that is lower only once they have moved. For the states that count it found none more than 0.03 eV lower.", "At a charge of +2 the defect was also relaxed from the structure and spin that it has in HSE06, which gave no clearly lower state that it holds tightly.", "With r²SCAN, VASP also relaxed the states that are stable or nearly so in a larger supercell, of 160 atoms whose images lie 16.1 Å apart, and corrected them likewise. That changed their energies by +0.08 eV at +1, −0.14 eV at 0, −0.01 eV at −1 and −0.02 eV at −2. DD-RSH-CAM wasn't run in that cell, and its energies at those charges are given the same changes. A still larger cell might move a level by up to as much again, either way. Any other charge takes the change of the nearest one that was repeated without a trapped carrier. Where its own hole is spread and not trapped, that state takes the change of the one without it. An exception is a charge of 0, where DD-RSH-CAM's energy is changed by +0.05 eV instead. There the larger cell seems to have fallen into a lower form that DD-RSH-CAM's cell already has, and whose gain would otherwise count twice. Relaxed in r²SCAN from DD-RSH-CAM's structure, and corrected likewise, the first cell too ends below its earlier energy, by at least the part that is left out.", "As the Fermi level rises through the gap, the defect's charge seems to go from +2 to +1, then 0, then −2. (+2/+1) isn't settled, and came out 1.62 eV above the valence-band top and 4.59 eV below the conduction-band bottom. (+1/0) isn't settled, and came out 1.66 eV above the valence-band top and 4.55 eV below the conduction-band bottom. (0/−2) lies 2.08 eV above the valence-band top and 4.14 eV below the conduction-band bottom. It takes more than one electron at once, but there the charge −1 lies 0.02 eV higher, so near that a negative U isn't shown.", "Counting from the valence-band top, the study from r²SCAN's energies, in HSE06's gap of 4.9 eV, has (+1/0) at 0.30 eV; (0/−1) at 0.99 eV; (−1/−2) at 1.07 eV. That puts (+1/0) 4.63 eV, (0/−1) 3.93 eV and (−1/−2) 3.86 eV below HSE06's conduction-band bottom. That study's energy at a charge of −1 isn't plain r²SCAN's, whose self-interaction tends to spread a carrier. The trapped hole's energy is taken from its orbital, as calculated in the same structure without that carrier. Not all of that study's levels are settled.", "At a charge of −2, it has 6 O at 2.74 Å, where La had 6 O at 2.45 Å. At a charge of 0, it has 6 O at 2.70 to 3.03 Å, where La had 6 O at 2.45 Å, and one O atom has moved 1.4 Å off its site, and two O have formed a bond of 1.46 Å. At a charge of +1, with one unpaired electron and 96% of the atoms' spin on two O, it has 6 O at 2.45 to 2.78 Å, where La had 6 O at 2.45 Å, and lies 0.5 Å off the site, and one O atom has moved 1.1 Å off its site, and two O have formed a bond of 1.29 Å. At a charge of +2, with two unpaired electrons and 94% of the atoms' spin on three O, it has 6 O at 2.47 to 2.78 Å, where La had 6 O at 2.45 Å, and lies 0.5 Å off the site, and 2 O atoms have moved 0.8 to 1.0 Å off their sites, and two O have formed a bond of 1.30 Å.", "The defect's own relaxation in DD-RSH-CAM gained 1.07 eV at +2, 0.20 eV at +1, 0.10 eV at 0, 0.05 eV at −1 and 0.02 eV at −2. With self-interaction taken out, the study in r²SCAN traps a hole 1.07 eV from the valence-band top, at a charge of −1. Methods can differ by half an eV or more on such a carrier, even on one structure.", "The following capture's numbers are only for information, and aren't settled, since one of its two states isn't counted as stable. At a charge of 0 the defect can capture an electron from the conduction-band bottom, which frees 4.12 eV. Its luminescence isn't settled, since a carrier has a wide orbital, which in so small a cell gains too much by exchange with itself, so these numbers are only for information. The atoms then move, by 7.3 amu^½ Å in mass-weighted distance, and give 4.05 eV to phonons, so the emission peaks at 0.07 eV. Of that relaxation, 0.27 eV is the correction for the cell's size, mostly for the ions' polarisation beyond it. The motion and its forces are only those within the cell. Any error in DD-RSH-CAM's gap passes into these energies. So this capture's relaxation probably includes a step from one well to another, which one pair of parabolas doesn't describe, and no phonon energy, Huang–Rhys factor, barrier or width is given. This capture is at the level (0/−1), 2.10 eV above the valence-band top and 4.12 eV below the conduction-band bottom. That isn't among the levels above, since the state at a charge of −1 misses being stable by 0.02 eV where it comes nearest. In that state, with one unpaired electron and 89% of the atoms' spin on one O, it has 6 O at 2.66 to 2.74 Å, where La had 6 O at 2.45 Å.", "In our tests on oxides of Zn, Cd or main-group metals, DD-RSH-CAM's gap was usually wider than the measured one, in nine of them by 0.7 eV on average. So this gap may be too wide, and levels may lie nearer one edge or both than is given.", "The search can miss holes that are trapped on separate anions, and the hybrid was given a further start for them only where its notes say so, on one choice of atoms. So a state with several holes may lie lower than any here, by some tenths of an eV or more, which would move or add levels on the valence band's side."]}, "run_times": ["HSE06 single point, with a search for lower states, in our DFT code, 2 runs (80 atoms): 19 to 20 s each on one H100.", "HSE06 relaxation, with a search for lower states, in our DFT code, 3 runs (80 atoms): 20 to 38 s each on one H100.", "HSE06 band edges of the host in our DFT code (40 atoms): 65 s on 16 vCPUs (Intel Xeon).", "HSE06 relaxation of the host's own cell in our DFT code (40 atoms): 213 s on 8 vCPUs (Intel Xeon).", "HSE06 band edges of the host in our DFT code (40 atoms): 107 s on 8 vCPUs (AMD EPYC).", "HSE06 relaxation, with a search for lower states, in our DFT code, 5 runs (80 atoms): 852 to 7,276 s each on 8 vCPUs (Intel Xeon).", "DD-RSH-CAM single point, with a search for lower states, in our DFT code (80 atoms): 868 s on 8 vCPUs (AMD EPYC).", "DD-RSH-CAM relaxation, with a search for lower states, in our DFT code, 6 runs (80 atoms): 792 to 12,867 s each on 8 vCPUs (AMD EPYC, Intel Xeon).", "DD-RSH-CAM band edges of the host in our DFT code (40 atoms): 56 s on 16 vCPUs (AMD EPYC).", "DD-RSH-CAM relaxation of the host's own cell in our DFT code (40 atoms): 200 s on 8 vCPUs (AMD EPYC).", "DD-RSH-CAM band edges of the host in our DFT code (40 atoms): 292 s on 8 vCPUs (Intel Xeon).", "DD-RSH-CAM relaxation, with a search for lower states, in our DFT code, 2 runs (80 atoms): 39 to 135 s each on one H100.", "DD-RSH-CAM single point, with a search for lower states, in our DFT code (80 atoms): 33 s on one H100.", "HSE06 single point of a reference in our DFT code, 2 runs (1 to 4 atoms): 16 to 67 s each on 8 vCPUs (AMD EPYC).", "r²SCAN single point, with a search for lower states, in our DFT code, 5 runs (80 atoms): 114 to 414 s each on 8 vCPUs (AMD EPYC, Intel Xeon).", "r²SCAN single point of a reference in our DFT code, 2 runs (1 to 4 atoms): 4 to 5 s each on 8 vCPUs (AMD EPYC).", "G₀W₀ of the host in our DFT code (40 atoms): 53 s on 16 vCPUs (AMD EPYC).", "G₀W₀ of a doped supercell in our DFT code (80 atoms): 316 s on 16 vCPUs (AMD EPYC 9755)."]}